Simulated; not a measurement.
{"material": "amorphous SiO₂/largely crystalline HfO₂ with an oxide layer of 75% Al and 25% Sr", "family": "dipole layers between amorphous silica and largely crystalline hafnia", "design": {"dopant": "Al", "codopant": "Sr", "share": 25}, "added_cations_1e14_per_cm2": {"Al": 5.44, "Sr": 1.81}, "method": "Learned potentials made this structure. NEP89 quenched the two films, and PET-MAD relaxed them, and then, with every mass set to 25 u, melted the middle of the stack at 5000 K, held it at 3200 K for 4.5 ps, cooled it to 1400 K in 9 ps and then to 100 K, and relaxed it. r²SCAN at 500 eV (PAW, Γ point, dipole correction) then relaxed it for up to 12 steps, towards 0.12 eV/Å. Atoms tagged 0 stayed where the potentials put them, and those tagged 2 moved as one body. The undoped stacks' and crystalline oxides' values were calculated beforehand in the DFT code, with the same PAW files. A threshold shift is the vacuum step of a blank, which is the same stack with a layer of HfO₂, less this stack's.", "check_against_measurements": "This method missed its check: for six elements, differences between mean shifts were 0.32 V off, where 0.25 was allowed and predicting no change gives 0.44. That supports a large change's direction, and not its size. The other quantities are unchecked. Measured with Al alone, in other stacks: +40 mV for each 10¹⁴/cm² (Suarez-Segovia et al., IEEE Electron Device Letters), and +0.12 V for 0.56 nm of its oxide (Zheng et al., IEEE Transactions on Electron Devices, 2022). Measured with Sr alone, in other stacks: the most negative of five caps of unknown dose (Kirsch et al., Applied Physics Letters, 2008), whose shifts were 0.25 to 0.6 V in size (Sivasubramani et al., VLSI Symposium 2007).", "limits": "There is no silicon channel, gate metal or fixed charge, and the layer was put at the interface by hand. The potentials have no explicit long-range electrostatics. PET-MAD's energies favour large dipoles more than r²SCAN's do, so it probably exaggerates differences between layers. The slab's free faces can set its gap. The melt's height is fixed by an assumed volume for each oxide, which the added thickness mostly repeats.", "note": "This is one small glass. Its step scatters from glass to glass by 0.6 to 1.2 V, depending on the layer, so only the mean of many is a prediction. A state's shares are as the DFT code divides it among the atoms, and another division would give other shares.", "zero_of_the_shifts": "The blank only adds HfO₂ to HfO₂, which should shift nothing, yet its vacuum step lies 0.26 ± 0.05 V from that of the stack with no layer, for an unknown cause. So the zero of these shifts is unsure by about that much, and those from the blank were mostly more negative than the measured ones. This layer's mean shift is negative from the blank and positive from the stack with no layer, so the calculation doesn't show which way it moves a threshold.", "threshold_shift_of_all_cells_V": {"mean": -0.218, "standard_error": 0.081, "cells": 128, "mean_from_the_stack_with_no_layer": 0.046}, "r2SCAN": {"vacuum_step_hafnia_less_silica_eV": -0.542, "slab_gap_eV": 4.325, "highest_filled_state_shares": {"O": 0.96, "Si": 0.0, "Hf": 0.04, "Al": 0.0, "Sr": 0.0}, "lowest_empty_state_shares": {"O": 0.56, "Si": 0.09, "Hf": 0.25, "Al": 0.04, "Sr": 0.05}, "threshold_shift_V": -0.977, "largest_force_left_eV_per_angstrom": 0.103, "dopants": {"Al": {"effective_coordination_number": 4.06, "oxygen_bond_angstrom": 1.778, "share_of_its_oxygens_on_Si": 0.29, "share_of_its_oxygens_on_Hf": 0.62}, "Sr": {"effective_coordination_number": 4.93, "oxygen_bond_angstrom": 2.562, "share_of_its_oxygens_on_Si": 0.62, "share_of_its_oxygens_on_Hf": 0.25}}, "Si_O_Si_bridges": 43, "oxygens_on_one_Si": 10, "O_O_bonds": 0}, "structure_from_the_learned_potentials": {"cell_angstrom": [10.5, 10.5, 29.0], "elements": "O Si O Si O O O Si O O Si Si O O Si Si O Si O Si O O O O O O Si O O Si Si O Si O O O O O O O O O Si O Si Si Si Si O O O O O O O O Si Si O O O O Si Si O O Si O O O O Si O O Hf O Hf O O O O O O O Hf Hf O Hf O O O O O O O O O O O Hf O Hf O O O Hf Hf O Hf O Hf O O O O Hf O O O O O Hf Hf Hf O Hf O Hf O O O O O Hf Hf O Hf Hf Hf O Hf O Hf O Al O Al O O O Al Al Sr O Sr Al O Al O O O O O", "tags": "1001101011100111000101100011100111001000000110010111100010001011001111101211211111111112221221112222222121112221222121212221111122212112222111221111111111111111111", "positions_angstrom": [[5.949, 1.208, 12.216], [8.084, 5.656, 6.754], [2.458, 1.23, 7.95], [3.556, 9.59, 15.785], [4.157, 6.164, 10.062], [4.621, 7.228, 5.659], [2.259, 3.076, 10.085], [8.967, 0.831, 7.338], [3.54, 0.24, 14.648], [5.58, 8.19, 10.667], [2.16, 3.61, 11.676], [7.81, 8.662, 6.956], [7.625, 8.585, 8.589], [8.294, 6.901, 10.675], [3.221, 6.358, 11.369], [6.519, 9.088, 9.687], [8.011, 5.58, 8.382], [2.859, 3.557, 5.921], [8.404, 7.239, 6.427], [8.617, 8.297, 11.432], [5.014, 1.647, 7.397], [9.976, 8.885, 10.898], [0.774, 4.452, 11.959], [6.356, 9.006, 6.324], [0.539, 3.223, 8.119], [4.599, 8.04, 8.123], [6.518, 2.4, 11.175], [9.203, 4.482, 10.474], [3.916, 7.411, 12.408], [5.016, 5.669, 6.073], [3.93, 6.607, 8.549], [7.576, 9.489, 10.882], [1.242, 7.372, 9.394], [3.197, 4.865, 11.974], [9.648, 1.973, 6.39], [4.716, 5.544, 7.651], [6.108, 9.153, 13.152], [10.43, 6.488, 9.106], [6.643, 5.344, 5.989], [5.637, 10.237, 8.912], [2.336, 6.854, 8.306], [2.965, 3.714, 7.533], [6.07, 1.26, 8.544], [9.702, 2.628, 12.569], [5.46, 7.85, 12.256], [10.417, 3.417, 6.6], [4.815, 8.59, 6.593], [9.176, 1.351, 11.758], [9.85, 0.458, 8.633], [10.495, 0.737, 11.016], [8.418, 0.348, 12.81], [8.659, 4.959, 12.983], [1.824, 7.024, 10.88], [3.967, 4.629, 5.326], [7.546, 1.38, 7.897], [0.984, 8.976, 9.198], [6.816, 0.199, 13.163], [3.644, 0.997, 6.808], [3.87, 9.921, 6.378], [9.304, 4.615, 6.369], [2.502, 2.473, 12.738], [1.226, 3.705, 5.618], [9.008, 5.856, 9.638], [9.683, 4.198, 12.025], [8.76, 9.914, 6.551], [3.258, 1.998, 5.562], [10.446, 10.042, 9.849], [8.022, 1.92, 10.779], [5.754, 2.269, 9.771], [8.72, 8.116, 13.015], [3.293, 7.9, 18.061], [2.073, 2.758, 8.485], [7.873, 6.337, 15.42], [3.23, 9.139, 21.852], [8.469, 3.806, 18.444], [4.952, 2.581, 20.036], [1.478, 8.025, 22.138], [1.85, 10.483, 19.25], [3.282, 2.883, 18.012], [1.952, 9.475, 16.267], [4.475, 9.994, 17.05], [10.246, 4.864, 18.029], [7.403, 0.308, 17.618], [4.957, 7.866, 20.006], [3.205, 1.443, 19.527], [3.298, 6.498, 19.587], [10.139, 7.688, 18.035], [10.229, 0.112, 23.24], [8.477, 4.21, 23.666], [4.976, 4.209, 23.674], [8.43, 7.797, 19.965], [8.48, 1.404, 23.615], [1.48, 9.464, 23.664], [5.045, 5.317, 19.832], [6.686, 0.642, 14.699], [1.472, 7.749, 19.96], [10.228, 9.139, 21.851], [8.477, 9.461, 23.666], [4.978, 6.652, 23.617], [3.23, 5.359, 23.242], [10.225, 1.362, 21.656], [3.23, 0.108, 23.243], [1.475, 6.653, 23.609], [8.45, 10.453, 19.837], [1.474, 1.405, 23.613], [10.273, 1.114, 19.523], [10.311, 6.31, 19.492], [1.034, 3.106, 15.95], [6.728, 0.11, 23.243], [3.231, 3.89, 21.852], [8.477, 2.774, 22.14], [10.201, 10.193, 18.025], [6.724, 3.89, 21.853], [3.23, 1.362, 21.66], [4.979, 9.46, 23.67], [1.68, 4.437, 17.36], [6.723, 6.613, 21.661], [6.648, 2.716, 18.169], [6.726, 9.141, 21.85], [1.44, 2.376, 20.046], [10.228, 6.612, 21.656], [8.477, 8.025, 22.14], [6.727, 5.358, 23.244], [1.296, 8.942, 18.086], [9.889, 2.318, 18.002], [8.475, 9.082, 18.276], [8.489, 2.504, 20.041], [7.554, 7.94, 14.56], [1.481, 4.211, 23.666], [3.23, 6.613, 21.659], [4.982, 1.403, 23.619], [1.773, 6.073, 16.292], [8.48, 6.65, 23.61], [5.029, 3.914, 18.425], [6.735, 6.589, 19.501], [10.229, 3.888, 21.851], [4.978, 8.022, 22.141], [1.48, 2.774, 22.139], [10.229, 5.359, 23.239], [6.55, 8.151, 18.143], [6.771, 1.133, 19.469], [6.358, 6.68, 12.955], [4.977, 2.772, 22.143], [6.727, 1.364, 21.659], [3.302, 6.858, 16.523], [3.996, 8.016, 15.41], [9.884, 2.622, 16.252], [6.296, 3.768, 11.948], [8.277, 9.122, 15.937], [5.002, 0.072, 19.464], [7.242, 4.844, 15.976], [4.947, 9.04, 18.479], [4.58, 2.39, 14.08], [6.217, 4.314, 14.654], [1.226, 1.012, 14.33], [6.906, 4.94, 13.133], [9.43, 1.176, 15.444], [7.955, 0.382, 15.938], [1.742, 5.281, 19.34], [8.504, 3.703, 16.323], [3.841, 5.422, 17.518], [8.415, 5.338, 19.744], [6.72, 5.164, 17.709]]}, "structure_after_r2SCAN": {"cell_angstrom": [10.5, 10.5, 29.0], "elements": "O Si O Si O O O Si O O Si Si O O Si Si O Si O Si O O O O O O Si O O Si Si O Si O O O O O O O O O Si O Si Si Si Si O O O O O O O O Si Si O O O O Si Si O O Si O O O O Si O O Hf O Hf O O O O O O O Hf Hf O Hf O O O O O O O O O O O Hf O Hf O O O Hf Hf O Hf O Hf O O O O Hf O O O O O Hf Hf Hf O Hf O Hf O O O O O Hf Hf O Hf Hf Hf O Hf O Hf O Al O Al O O O Al Al Sr O Sr Al O Al O O O O O", "tags": "1001101011100111000101100011100111001000000110010111100010001011001111101211211111111112221221112222222121112221222121212221111122212112222111221111111111111111111", "positions_angstrom": [[5.901, 1.234, 12.132], [8.084, 5.656, 6.754], [2.458, 1.23, 7.95], [3.603, 9.658, 15.604], [4.15, 6.162, 10.061], [4.621, 7.228, 5.659], [2.253, 3.08, 10.077], [8.967, 0.831, 7.338], [3.578, 0.269, 14.442], [5.55, 8.195, 10.633], [2.138, 3.618, 11.665], [7.81, 8.662, 6.956], [7.625, 8.585, 8.589], [8.277, 6.89, 10.67], [3.206, 6.357, 11.367], [6.512, 9.083, 9.678], [8.011, 5.58, 8.382], [2.859, 3.557, 5.921], [8.404, 7.239, 6.427], [8.596, 8.287, 11.425], [5.014, 1.647, 7.397], [9.944, 8.857, 10.851], [0.76, 4.464, 11.939], [6.356, 9.006, 6.324], [0.539, 3.223, 8.119], [4.599, 8.04, 8.123], [6.508, 2.429, 11.128], [9.205, 4.473, 10.447], [3.894, 7.427, 12.388], [5.016, 5.669, 6.073], [3.93, 6.607, 8.549], [7.553, 9.475, 10.878], [1.239, 7.374, 9.393], [3.182, 4.866, 11.97], [9.648, 1.973, 6.39], [4.716, 5.544, 7.651], [6.066, 9.193, 13.107], [10.43, 6.488, 9.106], [6.643, 5.344, 5.989], [5.637, 10.237, 8.912], [2.336, 6.854, 8.306], [2.965, 3.714, 7.533], [6.07, 1.26, 8.544], [9.677, 2.634, 12.527], [5.43, 7.872, 12.222], [10.417, 3.417, 6.6], [4.815, 8.59, 6.593], [9.145, 1.356, 11.73], [9.85, 0.458, 8.633], [10.464, 0.715, 11.013], [8.361, 0.368, 12.768], [8.65, 4.971, 12.957], [1.816, 7.027, 10.875], [3.967, 4.629, 5.326], [7.546, 1.38, 7.897], [0.984, 8.976, 9.198], [6.756, 0.247, 13.1], [3.644, 0.997, 6.808], [3.87, 9.921, 6.378], [9.304, 4.615, 6.369], [2.457, 2.472, 12.713], [1.226, 3.705, 5.618], [9.009, 5.858, 9.638], [9.673, 4.205, 12.005], [8.76, 9.914, 6.551], [3.258, 1.998, 5.562], [10.435, 10.03, 9.844], [8.005, 1.917, 10.732], [5.742, 2.307, 9.726], [8.717, 8.149, 13.006], [3.3, 8.047, 17.889], [2.073, 2.758, 8.485], [7.819, 6.442, 15.346], [3.223, 9.329, 21.694], [8.479, 3.97, 18.305], [4.936, 2.755, 19.884], [1.47, 8.215, 21.98], [1.871, 10.655, 19.067], [3.286, 3.032, 17.844], [1.997, 9.594, 16.107], [4.558, 10.082, 16.827], [10.245, 5.016, 17.899], [7.403, 0.473, 17.486], [4.943, 8.055, 19.844], [3.192, 1.615, 19.381], [3.3, 6.672, 19.44], [10.143, 7.841, 17.871], [10.221, 0.302, 23.083], [8.47, 4.399, 23.509], [4.968, 4.399, 23.516], [8.444, 7.962, 19.812], [8.472, 1.593, 23.458], [1.473, 9.653, 23.506], [5.032, 5.495, 19.69], [6.632, 0.744, 14.616], [1.47, 7.934, 19.793], [10.22, 9.329, 21.693], [8.469, 9.651, 23.509], [4.97, 6.842, 23.459], [3.222, 5.549, 23.085], [10.218, 1.552, 21.498], [3.223, 0.298, 23.085], [1.468, 6.843, 23.452], [8.446, 10.619, 19.697], [1.466, 1.595, 23.455], [10.274, 1.28, 19.37], [10.304, 6.482, 19.338], [1.028, 3.233, 15.827], [6.721, 0.3, 23.085], [3.223, 4.079, 21.694], [8.469, 2.964, 21.983], [10.214, 10.348, 17.886], [6.717, 4.08, 21.695], [3.222, 1.552, 21.503], [4.971, 9.65, 23.512], [1.673, 4.569, 17.226], [6.715, 6.803, 21.503], [6.635, 2.878, 18.011], [6.718, 9.331, 21.693], [1.429, 2.558, 19.876], [10.22, 6.801, 21.498], [8.469, 8.215, 21.982], [6.719, 5.548, 23.087], [1.303, 9.094, 17.936], [9.88, 2.466, 17.846], [8.487, 9.245, 18.143], [8.486, 2.674, 19.884], [7.497, 8.042, 14.514], [1.473, 4.401, 23.508], [3.222, 6.802, 21.501], [4.974, 1.593, 23.461], [1.761, 6.194, 16.151], [8.472, 6.84, 23.453], [5.022, 4.074, 18.295], [6.735, 6.749, 19.361], [10.222, 4.077, 21.694], [4.97, 8.212, 21.984], [1.472, 2.963, 21.981], [10.222, 5.549, 23.082], [6.563, 8.302, 18.002], [6.765, 1.302, 19.314], [6.352, 6.716, 12.887], [4.97, 2.962, 21.985], [6.719, 1.554, 21.501], [3.291, 6.969, 16.377], [4.024, 8.077, 15.245], [9.875, 2.752, 16.097], [6.315, 3.799, 11.897], [8.267, 9.254, 15.833], [4.991, 0.247, 19.261], [7.206, 4.94, 15.878], [4.958, 9.196, 18.31], [4.55, 2.45, 14.018], [6.171, 4.388, 14.583], [1.233, 0.986, 14.288], [6.898, 4.986, 13.075], [9.416, 1.297, 15.308], [7.943, 0.516, 15.814], [1.745, 5.461, 19.191], [8.494, 3.827, 16.182], [3.85, 5.557, 17.354], [8.411, 5.51, 19.599], [6.712, 5.321, 17.591]]}, "run_times": ["melt and quench of 2 cells with the learned potential PET-MAD, 64 runs (163 atoms): 3,071 to 5,896 s each on 4 vCPUs (AMD EPYC, Intel Xeon).", "r²SCAN relaxation, 128 runs (163 atoms): 116 to 960 s each on 16 vCPUs (AMD EPYC, Intel Xeon).", "HSE06 single point, 4 runs (163 atoms): 497 to 855 s each on 16 vCPUs (AMD EPYC, Intel Xeon)."]}